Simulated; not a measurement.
{"formula": "LaCo2B2", "space_group": "I4/mmm", "property": "surface energy and work function", "of": {"face": "(1 0 1)", "termination": "B, with Co at 0.27 Å beneath it as cut"}, "method": {"name": "r²SCAN on a slab", "program": "dft", "known_error": "In our r²SCAN tests, work functions were 0.2 eV too low on average and up to 0.7 (37 faces of 16 crystals), and five elements' mean surface energies within 21% of measurement; compounds' are untested."}, "notes": ["The slab has no spin, so any moment that Co would take up at the face is left out.", "The surface stress is rough: in our test on one face of a metal, it went from 0.8 to 1.9 N/m with the mesh and the thickness.", "The slab is bare and stoichiometric. A learned potential (PET-OMat) chose its cut and starting positions, from which r²SCAN relaxed it. A reconstruction may have been missed, and no other thickness was tried."], "caution": "Some of these results are doubtful; see the notes after them.", "values": {"surface_energy_J_per_m2": 2.28, "work_function_eV": 4.45, "tensile_surface_stress_averaged_over_directions_N_per_m": 0.8, "outer_atoms_move_out_from_slab_middle_A": {"B": -0.13}}, "structure": {"cell": {"a": 3.58, "c": 10.291}, "sites": [["La", "2a", 0, 0, 0], ["Co", "4d", 0, 0.5, 0.25], ["B", "4e", 0, 0, 0.3307]], "relaxed_in": "r²SCAN", "starting_structure": "a calculated one from the Materials Project", "slab": {"atoms": 25, "thickness_A": 16.9, "surface_cell": {"a": 3.58, "b": 5.73, "gamma": 108.2}}}, "ground_state": {"method": "r²SCAN", "program": "dft", "energy_above_hull_meV_per_atom": 0, "magnetic_order": "none"}, "notes_on_the_results": {"notes": ["Those differ slightly, which adds to the error of any difference between the runs, and can by itself fail a check.", "The cut breaks 20.5 La–B (3.07 Å), 10.3 Co–B (1.97 Å), 10.3 Co–Co (2.53 Å), 10.3 La–Co (3.13 Å) and 5.1 La–La (3.58 Å) bonds per nm², for the two new faces together.", "Another cut of this face gives 2.38 J/m².", "The remaining notes are on the crystal's structure and ground state.", "Learned potentials relaxed some other structures of this formula and put them higher, and DFT didn't calculate them, so one may still be lower."]}, "run_times": {"this_property": ["The learned potential PET-OMat, first guess at the structure, which DFT may not use (5 atoms): 10 s on 4 vCPUs (AMD EPYC).", "The learned potential PET-OMat, screening and relaxations of candidate slabs, 3 runs (at most 112 atoms): from 38 s (1 face) to 2.3 min (12 faces) on 16 vCPUs, summing to 3.6 min.", "r²SCAN relaxation in a fixed cell, 4 runs (cell with vacuum): from 38 s (30 atoms, 64 k-points, 5 steps) to 2.0 min (50 atoms, 42 k-points, 7 steps) on 16 vCPUs (AMD EPYC), summing to 4.5 min.", "r²SCAN single point (30 atoms, 121 k-points, cell with vacuum): 60 s on 16 vCPUs (AMD EPYC).", "r²SCAN single point, 5 runs: from 20 s (10 atoms, 1,573 k-points) to 1.9 min (50 atoms, 80 k-points, cell with vacuum) on 16 vCPUs (AMD EPYC), summing to 4.6 min.", "r²SCAN single point, 2 runs (5 atoms): 50 s (5,120 k-points) and 61 s (3,456 k-points) on 4 vCPUs (AMD EPYC).", "Together these used 3.8 vCPU-hours.", "These runs were for 4 cuts of its faces together."]}}